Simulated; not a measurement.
{"formula": "Ag2ZnGa", "space_group": "Fm-3m", "property": "orbital make-up of the electronic states", "method": {"name": "r²SCAN, with Löwdin's projections of the states", "program": "our DFT code", "known_error": "In our tests on 61 crystals, our DFT code and VASP agreed within 0.05 eV on a centre and 1 point on a share nine times in ten, but another choice of orbitals often changes a share by 10 to 60% of itself, and typically moves a centre by 0.1 eV, or by 0.3 for an early metal's d and 0.7 for a metal's p."}, "notes": ["Our DFT code projects the states on free atoms' orbitals, made orthogonal by Löwdin's method, and our own script averages over energy, so counts and shares are approximate.", "A shell's centre is the mean energy of the middle 80% of its filled states, over all its element's atoms, and its marks are the means around their 10% and 90% points. Its count includes its share of the bonds, so a formally empty shell has one too.", "In our tests against measurement (in arXiv:1505.05245 and arXiv:2007.11150), r²SCAN put the d states of Zn and Cd 1.6 to 3.2 eV too high.", "Energies are from the Fermi level, and states are counted down to −12 eV, or −17 for Zn 3d, Ga 4s and Ga 4p. A shell may have gaps between its marks, so its centre is a mean and needn't be a level. Weight in a distant band can pull a mark far out, and the centre too.", "Densities of states are of both spins, and are converged to about 5%, except beside narrow peaks and in dips. Those at the Fermi level are averaged over about 0.1 eV, so beside a steep edge they take in its tail.", "The rest of the states lies in shells that aren't named, such as most elements' outer s, or in no orbital, as between the atoms. Most metals' empty p shells aren't projected on, so their neighbours' counts and shares take in part of that weight."], "caution": "The crystal's structure or ground state is in some doubt; see the notes after the results.", "structure": {"cell": {"a": 6.364}, "sites": [["Ag", "8c", 0.25, 0.25, 0.25], ["Zn", "4a", 0, 0, 0], ["Ga", "4b", 0.5, 0.5, 0.5]], "relaxed_in": "r²SCAN", "starting_structure": "a calculated one from the Alexandria database"}, "values": {"filled_shells": {"Ag 4d": {"electrons_per_atom": 9.8, "centre_eV": -5.7, "lower_mark_eV": -7.0, "upper_mark_eV": -4.6}, "Zn 3d": {"electrons_per_atom": 10.0, "centre_eV": -8.11, "lower_mark_eV": -8.3, "upper_mark_eV": -7.3}, "Ga 4s": {"electrons_per_atom": 1.5, "centre_eV": -6.79, "lower_mark_eV": -9.5, "upper_mark_eV": -1.4}, "Ga 4p": {"electrons_per_atom": 3.0, "centre_eV": -3.65, "lower_mark_eV": -7.5, "upper_mark_eV": -0.8}}, "states_at_the_fermi_level_per_eV_per_atom": 0.19, "mean_states_per_eV_per_atom_in_ranges_from_the_fermi_level": {"−1.5 to 0 eV": 0.25, "−0.3 to 0 eV": 0.2, "0 to 0.3 eV": 0.21, "0 to 1.5 eV": 0.28}, "shares_at_the_fermi_level_percent": {"Ga 4p": 45, "Ag 4d": 10, "Ga 4s": 9, "Zn 3d": 1, "the rest": 35}, "states_at_the_fermi_level_per_eV_per_atom_of_its_element": {"Ag 4d": 0.038, "Zn 3d": 0.004, "Ga 4s": 0.072, "Ga 4p": 0.35}}, "ground_state": {"method": "r²SCAN", "program": "our DFT code", "energy_above_hull_meV_per_atom": 76, "magnetic_order": "none"}, "notes_on_the_results": {"notes": ["Within 1.5 eV of the Fermi level the density of states, per eV and atom and averaged over about 0.1 eV, is highest (0.34) at the upper end of that range. Within 1.5 eV of the Fermi level it is lowest (0.19) at −0.05 eV.", "The remaining notes are on the crystal's structure and ground state.", "Another structure of this formula, one from Alexandria in space group Imm2, lies 45 meV per atom below the crystal."]}, "run_times": {"this_property": ["Our DFT code, r²SCAN single point with density of states (4 atoms, 10×10×10 k-mesh, 18×18×18 k-mesh for the density of states): 14 s on 4 vCPUs (Intel Xeon)."]}}